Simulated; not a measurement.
{"fragment": "SiH3OCH(CH3)2", "formula": "SiC3H10O", "face": "C54-TiSi₂(111)", "about": "Part of a network of reactions for the thermal atomic layer deposition of TiSi2 on itself. The slab was cut from the crystal at rev-vdW-DF2's lattice (a = 4.805, b = 8.267, c = 8.541 Å), and is 6.9 Å thick, with its lowest 42% of atoms held and Si outermost. In rev-vdW-DF2 it had the lowest surface energy of 26 endings of 9 low-index faces that aren't polar, each in its smallest cell, at chemical potentials midway between those of the film's equilibria with its two neighbouring solids. In rev-vdW-DF2's tests of this slab with Cl, CO and an adatom, a finer k-mesh than the energies' moved an energy of adsorption by up to 0.01 eV (1.1%), a wider cell (where the site was the same) by 0.006 eV (0.5%), and more held layers by 0.04 eV (3.5%), where the percentages are of those energies' mean size. The film is taken to be this form of the crystal, though it may grow in another, or be amorphous.", "method": "Plane-wave PAW DFT. rev-vdW-DF2 made the structures and vibrations, from starts that learned potentials proposed, and r²SCAN+rVV10, optB88-vdW and RPBE are single points on those structures. optB88-vdW is close kin to rev-vdW-DF2, so their agreement shows little, and RPBE has no dispersion, so it binds large fragments too weakly. A star marks what is adsorbed. Each fragment is alone in its cell on a clean face, where a film that grows is crowded and rough. Energies are electronic, with no zero-point energy unless they say so. The slab is Ti24Si48, with its lowest 30 atoms held, in a cell of 1.36 nm² by 25 Å, with a dipole correction. Its k-mesh is 2×2 shifted for structures and 3×3 for energies, which are extrapolated from a Gaussian smearing of 0.2 eV. Each energy had a search for lower electronic states. rev-vdW-DF2's also tested for a magnet, and the other methods have spin only where it found one. Free molecules and solids were relaxed in rev-vdW-DF2 too, in cells and meshes of their own, and each method has one cutoff for them and the slab. Atoms count as bonded within 1.22 times the sum of their covalent radii plus 0.1 Å, and hollows of different stacking aren't told apart. Wavenumbers are with the slab held still, so by the reduced mass the stretch of a bond to one of its atoms is too low, by up to about half where that atom is much the lighter.", "search": "The learned potential PET-MAD relaxed 112 starts, which were made by bringing the free molecule down onto the face, and as that could put its centre on the slab, 48 more that were docked. It then tried 96 changes to the lowest. Another learned potential relaxed 144 more starts. DFT relaxed 5 of the proposed structures.", "known_errors": ["Against 9 binding energies of H, O and small molecules on Ru, Rh and Ir, derived from measurements, the mean absolute error was 0.33 eV (29% of the mean size) in rev-vdW-DF2, 0.49 (43%) in r²SCAN+rVV10, 0.33 (29%) in optB88-vdW and 0.29 (25%) in RPBE. In rev-vdW-DF2, all of them were too strong. RPBE's error is mostly that of NH₃ and two alkanes, which it binds too weakly or not at all. In rev-vdW-DF2, 7 differences between them of over 0.2 eV (0.61 on average) were 25% off, and 100% had the right sign. So rev-vdW-DF2 missed our pass mark (0.2 eV and 25%, with differences under 50% off and 85% right in sign). Trends between faces are barely tested. No measured case had a halogen, a precursor or a large ligand, or was on Mo or a compound.", "A random 75 early fragments were searched again, about three times as hard and from another seed. In rev-vdW-DF2 that found a state over 0.1 eV lower (3% of a mean formation energy) in 6 of them, by at most 0.8 eV. The larger ones among them had had about 50 to 65 starts on PET-MAD, where later ones have 112."], "adsorption_energy_eV": {"reaction": "SiH3OCH(CH3)2(g) → SiH3OCH(CH3)2*", "rev-vdW-DF2": -0.71, "r²SCAN+rVV10": -0.75, "optB88-vdW": -0.73, "RPBE": 0.22, "range": "0.97 eV, 161% of their mean size (0.04 eV without RPBE)", "signs": "differ, but only by RPBE's"}, "formation_energy_eV": {"reaction": "3 CH4(g) + H2O(g) + SiH4(g) → SiH3OCH(CH3)2* + 4 H2(g)", "rev-vdW-DF2": 0.73, "r²SCAN+rVV10": 0.92, "optB88-vdW": 0.64, "RPBE": 2.33, "range": "1.69 eV, 146% of their mean size (0.28 eV without RPBE)", "signs": "agree"}, "desorption": {"about": "Whole, by detailed balance with an ideal gas, assuming that every collision sticks with no barrier, on 15 sites a nm². It may react sooner. The adsorbate's atoms vibrate harmonically on a rigid slab, with imaginary modes and those under 50 cm⁻¹ raised to that, which understates the entropy of what is loosely bound.", "°C": [200, 300, 400], "rev-vdW-DF2_zero_point_change_on_adsorbing_eV": 0.01, "free_energy_of_adsorption_at_10_Pa_eV": {"rev-vdW-DF2": [0.62, 0.89, 1.15], "r²SCAN+rVV10": [0.58, 0.85, 1.12], "optB88-vdW": [0.6, 0.87, 1.13]}, "log10_rate_constant_per_s": {"rev-vdW-DF2": [10.5, 11.7, 12.5], "r²SCAN+rVV10": [10.1, 11.4, 12.2], "optB88-vdW": [10.3, 11.5, 12.3], "range": [0.4, 0.3, 0.3]}, "unbound_at_this_structure_or_too_weakly_bound_for_a_rate_in": ["RPBE"]}, "in_rev-vdW-DF2": {"bonded": "Si to 1 Ti; H to 1 Ti", "bonds_to_the_slab_Å": {"Si12–Ti(s)": [2.99], "H14–Ti(s)": [1.87]}, "own_bonds_Å": {"C1–C5": 1.52, "C5–C7": 1.52, "C5–O11": 1.45, "O11–Si12": 1.65, "Si12–H13": 1.5, "Si12–H14": 1.6, "Si12–H15": 1.48}, "bader_charge_e": -0.14, "bader_charges_e": {"C1": 0.03, "C5": 0.48, "C7": 0.02, "O11": -1.34, "Si12": 2.67}, "work_function_eV": {"clean": 4.68, "with_it": 4.5}, "d_band_centre_of_the_bonded_atoms_when_clean_eV": 1.13, "largest_move_of_a_slab_atom_Å": 0.14, "wavenumbers_cm-1": "27 36 59 63 75 100 168 229 243 278 335 398 443 456 649 688 726 774 860 889 905 918 986 1012 1095 1128 1158 1318 1326 1351 1366 1425 1429 1441 1452 1678 2123 2188 2853 2940 2944 3004 3011 3014 3018", "poses_and_their_eV_above_it_on_the_structures_mesh": [["Si to 1 Ti; H to 1 Ti", 0.0], ["H to 1 Ti", 0.07]], "structure_Å": "C1 0.00 0.00 3.38; H2 -0.26 0.14 4.44; H3 -0.29 0.90 2.83; H4 1.09 -0.12 3.30; C5 -0.70 -1.22 2.82; H6 -0.42 -1.33 1.75; C7 -0.36 -2.50 3.56; H8 -0.66 -2.43 4.62; H9 0.73 -2.68 3.52; H10 -0.85 -3.38 3.12; O11 -2.13 -0.97 2.88; Si12 -3.28 -1.83 2.07; H13 -3.46 -3.21 2.63; H14 -2.44 -2.16 0.75; H15 -4.52 -1.02 2.19; Ti(s) -3.15 -1.71 -0.92"}, "run_times": ["a search for a fragment's poses with the learned potential PET-MAD (87 atoms): 1,570 s on 16 vCPUs (Intel Xeon).", "relaxations with a learned potential, and not DFT (87 atoms): 28 s on one shared H100.", "rev-vdW-DF2 relaxation of a slab, 6 runs (72 to 87 atoms): 25 to 1,014 s each on 16 vCPUs (AMD EPYC, Intel Xeon).", "rev-vdW-DF2 single point on a slab, with a search for lower electronic states, 3 runs (72 to 87 atoms): 14 to 373 s each on 16 vCPUs (AMD EPYC, Intel Xeon).", "r²SCAN+rVV10 single point on a slab, with a search for lower electronic states, 2 runs (72 to 87 atoms): 85 to 112 s each on 16 vCPUs (AMD EPYC).", "optB88-vdW single point on a slab, with a search for lower electronic states, 2 runs (72 to 87 atoms): 27 to 47 s each on 16 vCPUs (AMD EPYC).", "RPBE single point on a slab, with a search for lower electronic states, 2 runs (72 to 87 atoms): 19 to 35 s each on 16 vCPUs (AMD EPYC).", "rev-vdW-DF2 force constants of an adsorbate by finite differences in the DFT code, 3 runs (87 atoms): 348 to 483 s each on 16 vCPUs (AMD EPYC, Intel Xeon)."]}